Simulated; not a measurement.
{"formula": "LiGa(PO4)F", "space_group": "P-1", "property": "orbital make-up of the electronic states", "method": {"name": "r²SCAN, with Löwdin's projections of the states", "program": "our DFT code", "known_error": "In our tests on 61 crystals, our DFT code and VASP agreed within 0.05 eV on a centre and 1 point on a share nine times in ten, but another choice of orbitals often changes a share by 10 to 60% of itself, and typically moves a centre by 0.1 eV, or by 0.3 for an early metal's d and 0.7 for a metal's p."}, "notes": ["Our DFT code projects the states on free atoms' orbitals, made orthogonal by Löwdin's method, and our own script averages over energy, so counts and shares are approximate.", "A shell's centre is the mean energy of the middle 80% of its filled states, over all its element's atoms, and its marks are the means around their 10% and 90% points. Its count includes its share of the bonds, so a formally empty shell has one too.", "What a shell has below the lowest energy that is counted, as in the 2s bands of N, O and F, is left out, so its count can be short.", "Energies are from the valence-band top, and states are counted down to −12 eV, or −17 for Ga 4s. A shell may have gaps between its marks, so its centre is a mean and needn't be a level. Weight in a distant band can pull a mark far out, and the centre too.", "The shares of the highest filled and the lowest empty state are means over any states that are degenerate with them. Those within 0.3 eV can differ, since a flatter band nearby can outweigh that state.", "The remaining notes are on the crystal's structure and ground state.", "The gap in r²SCAN is typically 20 to 30% too narrow, by our tests."], "caution": "Some of these results are doubtful; see the notes after them.", "values": {"filled_shells": {"Ga 4s": {"electrons_per_atom": 0.5, "centre_eV": -7.47, "lower_mark_eV": -8.9, "upper_mark_eV": -3.8}, "Ga 4p": {"electrons_per_atom": 0.7, "centre_eV": -5.27, "lower_mark_eV": -7.7, "upper_mark_eV": -2.4}, "P 3p": {"electrons_per_atom": 1.1, "centre_eV": -4.99, "lower_mark_eV": -6.7, "upper_mark_eV": -2.6}, "O 2p": {"electrons_per_atom": 5.0, "centre_eV": -2.66, "lower_mark_eV": -6.5, "upper_mark_eV": -0.5}, "F 2p": {"electrons_per_atom": 5.6, "centre_eV": -3.97, "lower_mark_eV": -6.0, "upper_mark_eV": -2.4}}, "shares_within_0.3_eV_of_the_valence_band_top_percent": {"O 2p": 97, "F 2p": 1, "the rest": 1}, "shares_within_0.3_eV_of_the_conduction_band_bottom_percent": {"Ga 4s": 36, "O 2p": 6, "F 2p": 1, "Ga 4p": 1, "P 3p": 1, "the rest": 54}, "shares_of_the_highest_filled_state_percent": {"O 2p": 98, "F 2p": 1, "the rest": 1}, "shares_of_the_lowest_empty_state_percent": {"Ga 4s": 36, "O 2p": 5, "F 2p": 1, "P 3p": 1, "the rest": 58}}, "structure": {"cell": {"a": 5.097, "b": 5.222, "c": 7.155, "alpha": 107, "beta": 108.61, "gamma": 98.35}, "sites": [["Li", "2i", 0.2729, 0.6195, 0.1959], ["Ga", "1a", 0, 0, 0], ["Ga", "1b", 0, 0, 0.5], ["P", "2i", 0.3216, 0.6441, 0.7614], ["O", "2i", 0.1152, 0.6655, 0.8826], ["O", "2i", 0.2551, 0.7909, 0.604], ["O", "2i", 0.3067, 0.3367, 0.6548], ["O", "2i", 0.3668, 0.2398, 0.0766], ["F", "2i", 0.1278, 0.934, 0.2637]], "relaxed_in": "r²SCAN", "starting_structure": "a calculated one from the Materials Project"}, "ground_state": {"method": "r²SCAN", "program": "our DFT code", "energy_above_hull_meV_per_atom": 0, "magnetic_order": "none"}, "notes_on_the_results": {"notes": ["The rest of the states lies in shells that aren't named, such as most elements' outer s, or in no orbital, as between the atoms. At the conduction-band bottom it is so large that the named shells are a poor description. Most metals' empty p shells aren't projected on, so their neighbours' counts and shares take in part of that weight."]}, "run_times": {"this_property": ["Our DFT code, r²SCAN single point with density of states (16 atoms, 120 k-points, 1,296-point k-mesh for the density of states): 24 s on 16 vCPUs (AMD EPYC)."]}}